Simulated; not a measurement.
{"formula": "Mn2FeNi", "space_group": "P4mm", "property": "Bader charges", "method": {"name": "r²SCAN, with Bader's analysis of the density", "program": "our DFT code", "known_error": "In our tests on over 100 crystals, our DFT code's and VASP's mean charges of an element differed by 0.01 e in the median, and by about 0.3 e at most, in perchlorates, where our DFT code's match a calculation with all the electrons."}, "notes": ["Sites are numbered by element in the order of the structure's list, and are given only where an element's atoms differ by 0.05 e or more.", "A Bader charge is not an oxidation state: in a salt it's usually smaller, and in an alloy it also counts how the atoms share the space.", "Our own script averages the atoms' charges, and gives any maximum of the density on a bond between two like atoms of a non-metal or metalloid to those atoms.", "Electrons between the atoms, as in an electride, count as an atom's unless the density has a maximum there.", "The remaining notes are on the crystal's structure and ground state.", "r²SCAN puts the magnetic metals Cr, Fe and Co too low in energy beside many of their compounds, so one that has been made can seem unstable, most of all where that element is among its competing phases.", "r²SCAN can give a metal moments that are too large, or that the real one lacks, and can choose the wrong order.", "r²SCAN's large moments on Mn made several metals' volumes over 5% too large in our tests."], "caution": "The crystal's structure or ground state is in some doubt; see the notes after the results.", "structure": {"cell": {"a": 2.734, "c": 6.821}, "sites": [["Mn", "1a", 0, 0, 0], ["Mn", "1b", 0.5, 0.5, 0.2782], ["Fe", "1a", 0, 0, 0.5324], ["Ni", "1b", 0.5, 0.5, 0.7553]], "relaxed_in": "r²SCAN", "starting_structure": "a calculated one from the Alexandria database"}, "values": {"mean_charges_e": {"Mn": 0.22, "Fe": 0.08, "Ni": -0.52}, "charges_of_unlike_sites_e": {"Mn1": 0.33, "Mn2": 0.11}, "mean_basin_volumes_Å3": {"Mn": 12.9, "Fe": 12.2, "Ni": 13.1}}, "ground_state": {"method": "r²SCAN", "program": "our DFT code", "energy_above_hull_meV_per_atom": 58, "magnetic_order": "antiferromagnetic"}, "notes_on_the_results": {"notes": ["The remaining notes are on the crystal's structure and ground state.", "The crystal's relaxation moved far from the starting structure.", "The crystal's relaxation began in space group Pmm2 with 4 atoms in the primitive cell, and ended within 0.03 Å of the higher symmetry of space group P4mm."]}, "run_times": {"this_property": ["Our DFT code, r²SCAN single point with Bader charges (8 atoms, 900 k-points, spin-polarised): 73 s on 4 vCPUs (Intel Xeon)."]}}